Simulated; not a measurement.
{"formula": "Ti3Ir2Ga3", "space_group": "P-62m", "property": "phonon-limited electrical resistivity", "method": {"name": "Harmonic phonons and their coupling to the electrons by linear response in PBEsol, with spin–orbit coupling, and then the Boltzmann equation, whose result our own script scales to the converged plasma energy", "program": "dft", "known_error": "In our tests on 16 heavy metals it gave 0.6 to 1.3 times the measured resistivities, and typically 0.85 times."}, "notes": ["The mesh of phonons stands for a supercell 12 Å wide. The electrons' smearing of 0.4 eV, with which the phonons were calculated, can hide a weak charge-density wave. For the sums over the Fermi surface, the phonons and their coupling were interpolated onto a much denser mesh.", "The resistivity that is given without an axis is the inverse of the conductivity's mean over directions, the mean free path is a mean too, and the plasma energy a root mean square.", "In our tests on 19 superconductors, which were without spin–orbit coupling, λ in PBEsol missed the value inferred from experiment by a factor of 1.4 on average.", "It's in PBEsol since we don't run r²SCAN's linear response with spin–orbit coupling."], "caution": "Some of these results are doubtful; see the notes after them.", "values": {"resistivity_300K_microohm_cm": 86, "resistivity_by_axis_300K_microohm_cm": {"a": 120, "c": 57}, "resistivity_rise_300K_percent_per_K": 0.37, "resistivity_77K_microohm_cm": 12, "resistivity_of_8nm_wire_along_best_of_three_axes_300K_microohm_cm": 72, "current_weighted_mean_free_path_300K_nm": 4.3, "drude_lifetime_300K_fs": 12, "electronic_thermal_conductivity_by_wiedemann_franz_300K_W_per_m_K": 8.5, "plasma_energy_eV": 2.1, "plasma_energy_by_axis_eV": {"a": 1.7, "c": 2.8}, "root_mean_square_fermi_speed_1e6_m_per_s": 0.29, "states_of_both_spins_at_fermi_level_per_eV_per_atom": 0.31, "electron_phonon_coupling_lambda": 0.32, "transport_electron_phonon_coupling": 0.37, "phonon_energy_below_which_half_of_the_transport_coupling_lies_meV": 18, "phonon_energy_below_which_half_of_the_resistivity_at_77K_lies_meV": 15}, "structure": {"cell": {"a": 7.004, "c": 2.962}, "sites": [["Ti", "3f", 0.4026, 0, 0], ["Ir", "2d", "1/3", "2/3", 0.5], ["Ga", "3g", 0.7669, 0, 0.5]], "relaxed_in": "r²SCAN", "starting_structure": "a calculated one, made by putting other elements into a structure from the Materials Project or the Crystallography Open Database and relaxing it with the learned potential PET-OMat"}, "ground_state": {"method": "r²SCAN", "program": "dft", "energy_above_hull_meV_per_atom": 61, "magnetic_order": "none"}, "notes_on_the_results": {"notes": ["The values aren't for the structure given, but for the one to which it relaxes again in PBEsol without spin–orbit coupling, where its volume is 1.7% smaller.", "In μΩ cm, the resistivity is 1207 times the transport coupling, λ_tr, over the square of the plasma energy in eV, times 0.95 for how fully 300 K excites the phonons, and times 0.94 for the rest: the current favours the states that scatter least, and the bands change within kT of the Fermi level. The rise with temperature and the value at 77 K are by Ziman's formula, which at 77 K lay 10 to 80% above the full Boltzmann equation in our tests.", "The wire is a square one along c, the best of three directions at right angles, whose walls scatter every electron diffusely. Wires in other directions may differ: in our two tests on cubic metals, they gave up to 7% more in NiAl, and about twice as much in ReO₃.", "The mean free path isn't scaled to the converged plasma energy, and its convergence with the mesh for the Fermi surface wasn't checked. With an eighth of the points on the mesh for the Fermi surface, the resistivity comes out 2% lower, and changes by up to 3% along single directions, and the wire's differs by 2%. The full mesh's density of states is within 3% of the converged one. The phonons' own mesh wasn't refined."]}, "run_times": {"this_property": ["PBEsol single point, 2 runs (8 atoms): 8 s (128 k-points) and 16 s (833 k-points) on 4 vCPUs (Intel Xeon).", "PBEsol relaxation (8 atoms, 351 k-points, 5 steps): 20 s on 4 vCPUs (Intel Xeon).", "PBEsol+SOC DFPT electron–phonon coupling with its ground state, Boltzmann resistivity and Eliashberg equations (8 atoms, 432 k-points, 16-point q-mesh, 5,488-point fine k- and q-mesh): 37 min on 60 vCPUs (Intel Xeon).", "Together these used 37 vCPU-hours."]}}